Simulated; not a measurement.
{"formula": "Ti2Ge3Si", "space_group": "Pmma", "property": "vacancy", "of": {"defect": "Ge vacancy", "site": ["Ge", "2e", 0.25, 0, 0.7497], "ends_as": "Si on Ge's site beside a vacancy of Si", "charge": 0}, "method": {"name": "r²SCAN supercell, relaxed in a fixed cell", "program": "dft", "known_error": "In 25 pure metals the vacancy's energy was 0.3 eV from the measured one on average and up to 1.1 eV off; no alloy or metallic compound was checked, and of magnetic compounds only two oxides, whose O vacancies were 0.3 and 0.9 eV too high."}, "notes": ["It is in a supercell of 96 atoms that repeats every 10.3 Å.", "An element's sites are numbered in the order in which the structure lists them."], "caution": "Some of these results are doubtful; see the notes after them.", "values": {"formation_energy_with_its_atom_put_in_its_element_eV": 0.33, "the_same_with_no_atom_moved_eV": 1.33, "element_as": "Ge (space group Fd-3m)", "change_of_net_moment_muB": 0.0}, "structure": {"cell": {"a": 3.639, "b": 3.61, "c": 14.252}, "sites": [["Ti", "2e", 0.25, 0, 0.1079], ["Ti", "2f", 0.25, 0.5, 0.6076], ["Ge", "2e", 0.25, 0, 0.4379], ["Ge", "2e", 0.25, 0, 0.7497], ["Ge", "2f", 0.25, 0.5, 0.9379], ["Si", "2f", 0.25, 0.5, 0.2499]], "relaxed_in": "r²SCAN", "starting_structure": "an ordered model of a disordered alloy, made by putting other elements into a structure from the Materials Project or the Crystallography Open Database and relaxing it with the learned potential PET-OMat"}, "ground_state": {"method": "r²SCAN", "program": "dft", "energy_above_hull_meV_per_atom": 54, "magnetic_order": "none"}, "notes_on_the_results": {"notes": ["Of the sites that DFT relaxed, the cheapest is Ge2.", "Relaxing moves the nearest atoms: 4 Si by 0.02 to 2.53 Å inwards; 4 Ti by under 0.01 Å on average. One Si atom moves into the empty site and leaves its own, so the defect is an antisite beside a vacancy of Si. The distances that shorten by 0.4 Å or more, to under 3.6 Å, are 2 Si–Ti from 4.53 to 2.72 Å, 2 Si–Si from 3.62 to 2.51 Å, 1 Si–Si from 5.13 to 2.57 Å and 2 Ge–Si from 4.86 to 3.24 Å.", "A learned potential (PET-OMat) gave DFT its first guesses. It also pushed the atoms around this vacancy to look for other minima, and the lowest that it reached in that way led DFT to the form that counts. Such a search can miss a still lower one. Also relaxed: Ge3, 0.12 eV higher (its largest move is Ge's 0.47 Å and its shortest new contact is Ge–Ge at 3.14 Å); Ge1, 0.13 eV higher (its largest move is Ge's 0.47 Å and its shortest new contact is Ge–Ge at 3.14 Å); Ge2 from its first guess, 0.59 eV higher (its largest move is Ge's 0.19 Å). Part of that comparison is only on the relaxation's coarser k-points.", "The crystal lies above a mixture that has elemental Ge, so Ge's chemical potential in it may be above the element's, which would raise the energy by as much."]}, "run_times": {"this_property": ["The learned potential PET-OMat, relaxations of a supercell with a vacancy (95 atoms, 3 defect positions): 42 s on 16 vCPUs (AMD EPYC).", "r²SCAN relaxation in a fixed cell, 7 runs (16 k-points): from 1.9 min (95 atoms, 5 steps) to 2.8 min (95 atoms, 4 steps) on 16 vCPUs (AMD EPYC), summing to 15 min.", "r²SCAN single point, 19 runs: from 13 s (12 atoms, 864 k-points) to 8.4 min (95 atoms, 108 k-points) on 16 vCPUs (AMD EPYC), summing to 56 min.", "r²SCAN single point (12 atoms, 128 k-points): 8 s on 4 vCPUs (AMD EPYC).", "Together these used 19 vCPU-hours.", "Its runs, timed or not, include those on the perfect crystal, but not any shared ones behind its element's energy."]}}